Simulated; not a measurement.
{"formula": "GdYbCd2", "space_group": "Fm-3m", "property": "relaxed structure and formation energy", "method": {"name": "r²SCAN", "program": "dft", "known_error": "On alloys and other crystals with few anions or none in our tests, it missed measured formation enthalpies by 0.05 eV per atom and volumes by 1.5% on average. Its competing phases and elements may have used any of our builds. Put on one zero, their energies agreed within 0.13 meV per atom in nine of ten, but about one magnetic run in fifty ended in another state."}, "notes": ["A learned potential took the relaxation's first steps, and DFT finished it. No distortion of lower symmetry was looked for, except any that an order of spins or orbitals brings, so the crystal may be unstable against one.", "The values with spin–orbit coupling rest on a further run, with no atom moved and the spins started along c. All the others leave it out.", "The hull is built from a list of measured and predicted phases of these elements, in the same method. Most of those were relaxed by a learned potential and then loosely by DFT, which in a few left the potential's cell as it was.", "The states at the Fermi level are averaged over about 0.1 eV.", "The formation energy is relative to ferromagnetic hcp Gd, fcc Yb and hcp Cd.", "Our list of phases has no other structure of this formula, so none was compared.", "r²SCAN binds trivalent Yb too weakly, by about 0.6 eV for each Yb atom beyond its usual error, and divalent YbCl₂ by 0.4, in our tests against measurement. It also puts Yb's filled 4f levels too high, which narrows the gap of a compound of divalent Yb or closes it.", "r²SCAN can choose the wrong magnetic order in a metal."], "caution": "Some of these results are doubtful; see the notes after them.", "values": {"formation_energy_eV_per_atom": -0.38, "energy_above_hull_meV_per_atom": 5, "cohesive_energy_eV_per_atom": 2.43, "band_gap_eV": 0.0, "states_at_fermi_level_per_eV_per_atom": 0.8, "unenhanced_sommerfeld_coefficient_mJ_per_K2_per_mol_of_atoms": 1.89, "density_g_per_cm3": 8.71, "volume_Å3_per_atom": 26.47, "magnetic_order": "antiferromagnetic", "kind_of_order_is_decided_in_this_method": true, "net_moment_μB_per_formula_unit": 0.0, "formation_energy_with_spin_orbit_eV_per_atom": -0.385, "band_gap_with_spin_orbit_eV": 0.0, "states_at_fermi_level_with_spin_orbit_per_eV_per_atom": 1.43, "dimensions_of_bonding": 3, "is_polar": false, "nearest_neighbours_Å": {"Gd–Cd": 3.25, "Yb–Cd": 3.25}, "neighbours": {"Gd": "8 Cd at 3.25 Å and 6 Yb at 3.75 Å", "Yb": "8 Cd at 3.25 Å and 6 Gd at 3.75 Å", "Cd": "4 Gd at 3.25 Å, 4 Yb at 3.25 Å and 6 Cd at 3.75 Å"}, "lowest_mixture_of_other_formulas": [{"formula": "GdCd", "space_group": "Pm-3m", "share_of_atoms": 0.5, "formation_energy_eV_per_atom": -0.36, "structure_is_from": "the Materials Project"}, {"formula": "YbCd", "space_group": "Pm-3m", "share_of_atoms": 0.5, "formation_energy_eV_per_atom": -0.409, "structure_is_from": "the Materials Project"}], "energy_above_that_mixture_meV_per_atom": 5}, "structure": {"cell": {"a": 7.51}, "sites": [["Gd", "4a", 0, 0, 0], ["Yb", "4b", 0.5, 0.5, 0.5], ["Cd", "8c", 0.25, 0.25, 0.25]], "relaxed_in": "r²SCAN", "before_relaxation": {"source": "a calculated one from the Alexandria database", "space_group": "Fm-3m", "cell": {"a": 7.555}, "sites": [["Gd", "4a", 0, 0, 0], ["Yb", "4b", 0.5, 0.5, 0.5], ["Cd", "8c", 0.25, 0.25, 0.25]]}}, "notes_on_the_results": {"notes": ["The relaxed crystal is itself among the listed phases, one built by analogy with a form of NdYbCd₂.", "Spin–orbit coupling's change in the states at the Fermi level is so large that it may come from a sharp peak in the density of states, and is then unreliable."]}, "run_times": {"relaxation_and_ground_state": ["The learned potential PET-OMat, first guess at the structure, which DFT may not use (4 atoms): 8 s on 4 vCPUs (AMD EPYC).", "r²SCAN single point, 7 runs (spin-polarised): from 7 s (4 atoms, 5×5×5 k-mesh) to 40 s (8 atoms, 400 k-points) on 4 vCPUs (Intel Xeon), summing to 1.9 min.", "r²SCAN relaxation (4 atoms, 7×7×7 k-mesh, spin-polarised, 4 steps): 14 s on 4 vCPUs (Intel Xeon).", "r²SCAN relaxation (4 atoms, 2,000 k-points, spin-polarised, 3 steps): 9 s on 16 vCPUs (Intel Xeon).", "r²SCAN single point with band energies (8 atoms, 400 k-points, bands at 123 k-points, spin-polarised): 19 s on 16 vCPUs (Intel Xeon).", "r²SCAN single point with density of states (8 atoms, 108 k-points, 864-point k-mesh for the density of states, spin-polarised): 43 s on 16 vCPUs (Intel Xeon).", "r²SCAN+SOC single point with density of states (8 atoms, 108 k-points, 864-point k-mesh for the density of states): 56 s on 16 vCPUs (Intel Xeon).", "Together these used 43 vCPU-minutes."]}}